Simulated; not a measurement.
{"formula": "C38H30Cl2O2P2Ru", "space_group": "P-1", "property": "orbital make-up of the electronic states", "method": {"name": "r²SCAN+rVV10, with Löwdin's projections of the states", "program": "our DFT code", "known_error": "In our tests on 61 crystals, our DFT code and VASP agreed within 0.05 eV on a centre and 1 point on a share nine times in ten, but another choice of orbitals often changes a share by 10 to 60% of itself, and typically moves a centre by 0.1 eV, or by 0.3 for an early metal's d and 0.7 for a metal's p."}, "notes": ["Our DFT code projects the states on free atoms' orbitals, made orthogonal by Löwdin's method, and our own script averages over energy, so counts and shares are approximate.", "A shell's centre is the mean energy of the middle 80% of its filled states, over all its element's atoms, and its marks are the means around their 10% and 90% points. Its count includes its share of the bonds, so a formally empty shell has one too.", "Energies are from the valence-band top, and states are counted down to −12 eV. A shell may have gaps between its marks, so its centre is a mean and needn't be a level. Weight in a distant band can pull a mark far out, and the centre too.", "The shares of the highest filled and the lowest empty state are means over any states that are degenerate with them. Those within 0.3 eV can differ, since a flatter band nearby can outweigh that state.", "The rest of the states lies in shells that aren't named, such as most elements' outer s, or in no orbital, as between the atoms. Most metals' empty p shells aren't projected on, so their neighbours' counts and shares take in part of that weight.", "The remaining notes are on the crystal's structure and ground state.", "In a crystal of molecules, the gap in r²SCAN+rVV10 was typically 35 to 45% narrower than by G₀W₀ in our tests."], "caution": "Some of these results are doubtful; see the notes after them.", "values": {"filled_shells": {"Ru 4d": {"electrons_per_atom": 7.1, "centre_eV": -2.37, "lower_mark_eV": -6.6, "upper_mark_eV": -0.1}, "H 1s": {"electrons_per_atom": 0.7, "centre_eV": -6.01, "lower_mark_eV": -10.0, "upper_mark_eV": -3.3}, "C 2p": {"electrons_per_atom": 2.8, "centre_eV": -4.89, "lower_mark_eV": -9.5, "upper_mark_eV": -1.4}, "P 3p": {"electrons_per_atom": 2.6, "centre_eV": -4.54, "lower_mark_eV": -8.5, "upper_mark_eV": -1.9}, "O 2p": {"electrons_per_atom": 4.4, "centre_eV": -7.07, "lower_mark_eV": -9.6, "upper_mark_eV": -4.2}, "Cl 3p": {"electrons_per_atom": 5.5, "centre_eV": -2.01, "lower_mark_eV": -3.7, "upper_mark_eV": -0.3}}, "shares_within_0.3_eV_of_the_valence_band_top_percent": {"Ru 4d": 52, "Cl 3p": 41, "C 2p": 5, "the rest": 2}, "shares_within_0.3_eV_of_the_conduction_band_bottom_percent": {"C 2p": 53, "O 2p": 14, "Ru 4d": 13, "Cl 3p": 7, "P 3p": 5, "H 1s": 1, "the rest": 8}, "shares_of_the_highest_filled_state_percent": {"Ru 4d": 51, "Cl 3p": 41, "C 2p": 6, "the rest": 2}, "shares_of_the_lowest_empty_state_percent": {"Ru 4d": 36, "C 2p": 29, "Cl 3p": 17, "P 3p": 8, "H 1s": 1, "the rest": 10}}, "structure": {"cell": {"a": 8.769, "b": 10.354, "c": 10.63, "alpha": 107.51, "beta": 111.6, "gamma": 101.98}, "sites": [["Ru", "1a", 0, 0, 0], ["H", "2i", 0.0044, 0.6328, 0.1581], ["H", "2i", 0.004, 0.3805, 0.4605], ["H", "2i", 0.049, 0.0749, 0.722], ["H", "2i", 0.1221, 0.4635, 0.2479], ["H", "2i", 0.202, 0.1762, 0.6025], ["H", "2i", 0.2574, 0.5347, 0.7066], ["H", "2i", 0.3122, 0.442, 1.0052], ["H", "2i", 0.332, 0.782, 0.7426], ["H", "2i", 0.3383, 0.2031, 0.3121], ["H", "2i", 0.3969, 0.8637, 1.0014], ["H", "2i", 0.4222, 0.0826, 0.5533], ["H", "2i", 0.4096, 0.65, 0.4377], ["H", "2i", 0.4829, 0.8847, 0.6226], ["H", "2i", 0.5131, 0.6936, 0.0872], ["H", "2i", 0.4484, 0.4788, 0.2415], ["C", "2i", 0.0171, 0.5705, 0.8245], ["C", "2i", 0.0835, 0.4752, 0.8752], ["C", "2i", 0.1293, 0.7103, 0.867], ["C", "2i", 0.1445, 0.0326, 0.7013], ["C", "2i", 0.1327, 0.9325, 0.1389], ["C", "2i", 0.1329, 0.3751, 0.4817], ["C", "2i", 0.1545, 0.2796, 0.3698], ["C", "2i", 0.179, 0.9212, 0.7419], ["C", "2i", 0.2304, 0.09, 0.6331], ["C", "2i", 0.262, 0.5184, 0.9684], ["C", "2i", 0.2753, 0.4614, 0.6206], ["C", "2i", 0.3081, 0.7546, 0.9642], ["C", "2i", 0.3019, 0.868, 0.7127], ["C", "2i", 0.32, 0.2717, 0.4003], ["C", "2i", 0.3531, 0.0369, 0.6049], ["C", "2i", 0.3739, 0.6583, 0.0136], ["C", "2i", 0.3876, 0.9261, 0.6444], ["C", "2i", 0.4403, 0.4519, 0.6506], ["C", "2i", 0.4619, 0.3567, 0.5406], ["P", "2i", 0.0392, 0.8374, 0.8087], ["O", "2i", 0.2036, 0.8873, 0.2192], ["Cl", "2i", 0.2594, 0.192, 0.0557]], "relaxed_in": "r²SCAN+rVV10", "starting_structure": "a measured one from the Crystallography Open Database"}, "ground_state": {"method": "r²SCAN+rVV10", "program": "our DFT code", "energy_above_hull_meV_per_atom": 185, "magnetic_order": "none"}, "notes_on_the_results": {"notes": ["What a shell has below the lowest energy that is counted, as in the 2s bands of N, O and F, is left out, so its count can be short. That limit may run through a band here, so the marks and centres of H 1s may depend on it.", "The remaining notes are on the crystal's structure and ground state.", "Its volume ends 5% smaller than in the measured structure from which it began. The calculation leaves out thermal and zero-point expansion."]}, "run_times": {"this_property": ["Our DFT code, r²SCAN+rVV10 single point with density of states (75 atoms, 36 k-points, 336-point k-mesh for the density of states): 7.5 min on 16 vCPUs (Intel Xeon)."]}}